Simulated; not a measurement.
{"property": "binding of a point defect to a dislocation", "host": "GaAs", "host_structure": "zinc-blende", "dislocation": "30° Shockley partial", "burgers_vector": "1/6⟨112⟩, 2.31 Å long", "line": "⟨110⟩", "glide_plane": "{111}", "core": "Ga core", "form": "glide set, with its core atoms paired along the line", "defect": "interstitial Cu", "series": ["Interstitials at the 30° Shockley partial (Ga core) in GaAs, by defect", "Interstitial Cu at the dislocations of GaAs, by dislocation"], "definition": "The defect's energy in the perfect crystal less that at its best place found at the core, each over the same cell without it, so that a positive value means attraction. The defect is defined by the atoms added and removed, and may take any shape. The main value has the Fermi level at the middle of each method's own gap, and on each side the charge that HSE06 makes stable there, among those found. The cores' own bands keep their filling.", "cell": "A periodic cell of 576 atoms, 16.0 Å long along the line, has two straight dislocations of opposite sign, joined by a ribbon of intrinsic stacking fault. Each lies 19 Å from the nearest other, and the cell was strained to cancel its mean stress, except along the line. The two cores are chemically unlike, and can carry opposite charges, which shifts each one's electrostatic potential. One dislocation takes the defect.", "method": "Plane-wave PAW DFT in our DFT code, at 0 K, with no vibrations or spin–orbit coupling. Every run has a cutoff of 330 eV (the middle of its fade, and below the program's default for many elements), with our DFT code's larger frozen core for As, and Gaussian smearing of 0.01 eV. r²SCAN relaxed the structures, at its own lattice. The values in HSE06 and a dielectric-dependent r²SCAN hybrid (8.6% exact exchange, which is 1/ε∞ in r²SCAN) are single points on those. Each supercell's energy follows our DFT code's search for lower electronic states, magnetic ones included. The reference is a perfect supercell of 576 atoms with the same length along the line. Forces are under 0.02 eV/Å, at the k-point (¼, ¼, ¼). Charged cells have Kumagai and Oba's correction, with r²SCAN's static permittivity (a mean of 13.7), and the two cells are aligned by the potential at the atoms farthest from the cores. A charge counts only where our own test finds its carriers bound to the defect, and not spread through the cell or along a core. A carrier that only a hybrid's own relaxation would trap is missed.", "search": "At the core the learned potential PET-MAD made 96 relaxations, from unlike hollows and other places and from random leaps. At each charge of the main search another learned potential relaxed 76 starts. In 120 more in all, the interstitial had changed places with a near atom. DFT relaxed 26 structures: the lowest of those, and at other charges its own lowest and some with a bond opened. The perfect crystal was searched likewise, with 13 in DFT.", "known_errors": "This kind of calculation missed its small check against measurements. In Si, r²SCAN binds neutral O 44% and neutral B 90% more strongly than measured, and neutral Au 53% more weakly, though measurements average over sites. A weaker check of sites, mostly against images of nitride alloys, passed with 9 of 10: in eight cases in GaN, AlN and diamond (four from one experiment) r²SCAN puts the solute on the observed side of the core, as its size alone would, and in GaN it picks the dislocation that gathers more Al, but not the one that gathers more Mg. Binding energies in other hosts, and the charge levels, are unchecked. In 15 repeats, a cell with 1.8 times the atoms changed r²SCAN's binding by 0.025 eV (3%) on average, and by up to 0.08 eV (20%) for a charged dopant in GaAs. In 5, a longer line changed it by 0.016 eV (1%) on average. In 29 random cases, two searches from different seeds, one twice as wide and neither with exchanges of atoms, gave main values within 0.05 eV in 25. For a vacancy and an interstitial in SiC they differed by 0.6 and 0.7 eV (19 and 66%). In 6 cases the energy at some charge differed by over 0.1 eV, so the other charges and the levels are less sure. On 67 bindings in 14 semiconductors, r²SCAN in VASP differed by 0.024 eV (2%) on average, and at most by 0.18 eV (43%), for Cu in InP. That leaves out five in which VASP ended in another spin state, and those in which it gave no value. In 58 tests of r²SCAN, PBEsol and RPBE on small cells, these settings gave forces within 0.5% of those at 600 eV with the default cores.", "doubts": ["A charged defect's binding here includes the electrostatic potential of a charged line, which depends on the distance to the other core, and in a real crystal on its screening."], "charge": {"at_the_core": 1, "in_the_perfect_crystal": 1}, "binding_energy_eV": {"r²SCAN": 0.65, "HSE06": 0.66, "dielectric-dependent r²SCAN hybrid": 0.65}, "agreement": "All find attraction. They span 0.01 eV, or 2% of their mean size.", "by_charge": {"+3": {"r²SCAN at the core": "3 As + 3 Ga at 2.49–2.94 Å, 0.0 μB, but not stable while the clean core is neutral, so the core itself may hold these carriers", "r²SCAN in the perfect crystal": "leaves holes in a band"}, "+2": {"r²SCAN at the core": "2 As + 4 Ga at 2.36–2.88 Å, 1.0 μB, but not stable while the clean core is neutral, so the core itself may hold these carriers", "r²SCAN in the perfect crystal": "not calculated"}, "+1": {"r²SCAN at the core": "2 Ga + 3 As at 2.50–2.91 Å, 0.0 μB", "r²SCAN in the perfect crystal": "4 As + 6 Ga at 2.49–2.91 Å, 0.0 μB", "binding_eV": {"r²SCAN": 0.65, "HSE06": 0.66}}, "0": {"r²SCAN at the core": "changes the other dislocation's bonds, probably by passing carriers to it", "r²SCAN in the perfect crystal": "4 Ga + 3 As at 2.46–2.84 Å, 1.0 μB, and metastable, as freeing carriers to a band gains 0.54 eV"}, "−1": {"r²SCAN at the core": "changes the other dislocation's bonds, probably by passing carriers to it", "r²SCAN in the perfect crystal": "4 As + 1 Ga at 2.28–2.52 Å, 0.0 μB, and metastable, as freeing carriers to a band gains 0.47 eV"}, "−3": {"r²SCAN at the core": "not calculated", "r²SCAN in the perfect crystal": "leaves electrons in a band"}}, "charge_levels": {"about": "Transitions between the charges that count, in eV above the perfect crystal's valence edge, so with no shallow, hydrogen-like ones. HSE06 has only the charges that r²SCAN makes stable in or near its gap, at the core or in the crystal. The core's are given only within the window in which the clean core stays neutral, as judged by the clean array's bands and by opening a bond to trap two carriers.", "r²SCAN": {"crystal's_gap": 0.96, "in_the_perfect_crystal": "none found", "window": [0.18, 0.88], "at_the_core": "none found", "binding_eV_with_the_Fermi_level_at_the_window's_ends": [0.65, 0.65]}, "HSE06": {"crystal's_gap": 1.36, "in_the_perfect_crystal": "none found", "window": [0.42, 1.27], "at_the_core": "none found", "binding_eV_with_the_Fermi_level_at_the_window's_ends": [0.66, 0.66]}}, "by_place": {"about": "r²SCAN's binding at each unlike place that it relaxed, with the charge +1 there and in the perfect crystal.", "columns": ["x from the core's middle (Å)", "y", "the clean site's volume (% over the crystal's)", "nearest atoms", "binding (eV)"], "rows": [[0.5, 0.2, 3.1, "2 Ga + 3 As at 2.50–2.91 Å", 0.65], [0.0, -1.3, 3.6, "3 As + 3 Ga at 2.37–2.68 Å", 0.62], [0.2, -1.4, 3.4, "3 Ga + 3 As at 2.42–2.58 Å", 0.52], [-1.0, 1.5, 0.8, "3 As + 3 Ga at 2.35–2.86 Å", 0.52], [-0.9, -1.2, 2.3, "3 As + 4 Ga at 2.45–2.86 Å", 0.43], [-3.8, -1.4, 2.0, "3 As + 3 Ga at 2.37–2.75 Å", 0.38], [-0.4, 1.1, 1.2, "2 Ga + 2 As at 2.29–2.39 Å", 0.12], [0.6, 1.1, 1.4, "2 Ga + 2 As at 2.30–2.42 Å", 0.09]]}, "structures_in_r²SCAN": {"about": "Of the main states. Atoms are given in Å from the guest, with z along the line, and at the core y normal to {111}. The crystal's nearest neighbours are 2.45 Å apart. An interstitial's clean site is the six nearest atoms of the clean cell. A Löwdin charge depends on its basis, and suits only a comparison of the two places.", "clean_core": {"period_ang": 8.02, "in_8.02_ang_of_line": {"rings_of_3_4_5_or_7_atoms": {"5": 3}, "atoms_without_their_four_usual_neighbours": {"Ga bonded to 3 As and 1 Ga": 2}}, "shortest_and_longest_bonds_ang": {"Ga–As": [2.41, 2.56], "Ga–Ga": [2.48, 2.48]}, "least_and_greatest_bond_angle_deg": [88, 129]}, "at_the_core": {"ang_from_the_core's_middle": 0.5, "side": "level with its middle", "clean_site's_Voronoi_volume_percent_over_the_crystal's": 3.1, "electron's_potential_energy_at_the_clean_site_over_the_far_atoms'_eV": 0.32, "nearest_atoms": "2 Ga + 3 As at 2.50–2.91 Å", "host_atoms_that_moved_over_0.3_bonds": 0, "Lowdin_charge_e": 0.73, "moment_added_to_the_cell_muB": 0.0, "charge_correction_eV": 0.05, "atoms": ["Cu 0.00 0.00 0.00", "Ga -0.28 0.64 -2.40", "As 1.43 -0.45 2.02", "As -2.26 -0.44 -1.01", "As 1.83 -0.53 -1.88", "Ga 2.88 0.39 0.16", "As -0.36 2.92 -1.47", "Ga -0.50 0.60 3.32", "Ga 1.37 -2.92 1.72", "Ga -2.19 -2.90 -0.76", "Ga -3.65 0.37 0.86", "As -0.42 2.93 2.58", "As -2.61 -0.50 2.90", "Ga 1.43 -2.95 -2.29", "Ga -1.54 3.66 0.57", "As -0.98 -3.70 1.32", "As 3.01 2.84 0.35"]}, "in_the_perfect_crystal": {"nearest_atoms": "4 As + 6 Ga at 2.49–2.91 Å", "host_atoms_that_moved_over_0.3_bonds": 0, "Lowdin_charge_e": 0.84, "moment_added_to_the_cell_muB": 0.0, "charge_correction_eV": 0.05, "atoms": ["Cu 0.00 0.00 0.00", "As -0.02 -2.49 0.00", "As 2.35 0.85 0.00", "As -1.20 0.85 -2.04", "As -1.20 0.85 2.04", "Ga 2.33 -1.65 0.00", "Ga -1.20 -1.65 -2.03", "Ga 1.16 1.68 -2.03", "Ga -1.19 -1.65 2.04", "Ga 1.16 1.68 2.04", "Ga -2.37 1.68 0.00"]}}, "run_times": ["r²SCAN relaxation of the host alone in the dipole's cell, with a search for lower electronic states, in our DFT code (576 atoms): 48 s on one H200.", "a search of a defect's sites and shapes, with the learned potential PET-MAD, 2 runs (576 atoms): 337 to 442 s each on 16 vCPUs (AMD EPYC).", "r²SCAN relaxation of the defect in the dipole's cell, with a search for lower electronic states, in our DFT code, 10 runs (577 atoms): 63 to 305 s each on one H100.", "r²SCAN relaxation of the defect in the dipole's cell, with a search for lower electronic states, in our DFT code, 16 runs (577 atoms): 59 to 317 s each on one H200.", "relaxations with a learned potential, and not DFT, 14 runs (577 atoms): 7 to 23 s each on one shared H100.", "r²SCAN relaxation of the host after the guest has left, in the dipole's cell, with a search for lower electronic states, in our DFT code, 2 runs (576 atoms): 75 to 79 s each on one H100.", "HSE06 single point of the defect in the dipole's cell, with a search for lower electronic states, in our DFT code (577 atoms): 124 s on one H100.", "HSE06 single point of the host alone in the dipole's cell, with a search for lower electronic states, in our DFT code (576 atoms): 93 s on one H100.", "HSE06 single point of the defect in the dipole's cell, with a search for lower electronic states, in our DFT code (577 atoms): 107 s on one H200.", "r²SCAN relaxation of carriers that the clean core traps, in the dipole's cell, with a search for lower electronic states, in our DFT code, 2 runs (576 atoms): 45 to 261 s each on one H200.", "HSE06 single point of carriers that the clean core traps, in the dipole's cell, with a search for lower electronic states, in our DFT code (576 atoms): 93 s on one H200.", "dielectric-dependent r²SCAN hybrid single point of the defect in the dipole's cell, with a search for lower electronic states, in our DFT code (577 atoms): 125 s on one H200.", "dielectric-dependent r²SCAN hybrid single point of the host alone in the dipole's cell, with a search for lower electronic states, in our DFT code (576 atoms): 113 s on one H200.", "r²SCAN relaxation of the host alone in the perfect supercell, with a search for lower electronic states, in our DFT code (576 atoms): 41 s on one H100.", "r²SCAN relaxation of the defect in the perfect supercell, with a search for lower electronic states, in our DFT code, 11 runs (577 atoms): 60 to 178 s each on one H200.", "r²SCAN relaxation of the defect in the perfect supercell, with a search for lower electronic states, in our DFT code, 2 runs (577 atoms): 126 to 195 s each on one H100.", "HSE06 single point of the defect in the perfect supercell, with a search for lower electronic states, in our DFT code (577 atoms): 119 s on one H100.", "HSE06 single point of the host alone in the perfect supercell, with a search for lower electronic states, in our DFT code (576 atoms): 87 s on one H200.", "HSE06 single point of the defect in the perfect supercell, with a search for lower electronic states, in our DFT code (577 atoms): 113 s on one H200.", "dielectric-dependent r²SCAN hybrid single point of the defect in the perfect supercell, with a search for lower electronic states, in our DFT code (577 atoms): 131 s on one H200.", "dielectric-dependent r²SCAN hybrid single point of the host alone in the perfect supercell, with a search for lower electronic states, in our DFT code (576 atoms): 114 s on one H200."]}